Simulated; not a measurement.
{"formula": "Sc4Co3Ga", "space_group": "P4/mmm", "property": "optical response and colour of a metal", "method": {"name": "r²SCAN", "program": "dft", "known_error": "In our tests on 21 metals, its reflectance near 633 nm missed the measured one by 4 percentage points in the median, but by 19 to 28 in copper, TiN and AuAl₂, and in an earlier test by 38 in VN."}, "notes": ["The spectrum is that of independent particles, without local fields or spin–orbit coupling. The free electrons' damping isn't calculated, but taken as 0.1 eV. The transitions between bands are smeared by 0.1 eV, and their lifetimes, which would smooth peaks and dips, are left out.", "A reflectance is a flat surface's at normal incidence, and the colour is that of its mirror reflection in daylight. They and ε are means over polarisations. The film is free-standing and has that mean ε, and the sunlight is AM1.5G. The sphere is far smaller than the wavelength, and a value for a range is a mean over photon energy. The dip is the lowest clear local minimum from 390 to 750 nm, and its place is only rough.", "These are the figures of the magnetic order that is given, and can change much with that order. The plasma energy and colour can be far off if the moments are false.", "The lowest plasmon is taken as the first energy at which ε₁ rises through zero with an ε₂ under 2, or under 5 if that zero is sharp. The strongest peak of energy loss can lie far higher. Over 8 eV ε₁ often grazes zero, so the plasmon can be many eV wide, and another zero could have counted. Its energy hasn't been tested against measurement.", "The remaining notes are on the crystal's structure and ground state.", "r²SCAN puts the magnetic metals Cr, Fe and Co too low in energy beside many of their compounds, so one that has been made can seem unstable, most of all where that element is among its competing phases.", "r²SCAN can give a metal moments that are too large, or that the real one lacks, and can choose the wrong order."], "caution": "The crystal's structure or ground state is in some doubt; see the notes after the results.", "values": {"unscreened_plasma_energy_of_free_electrons_eV": 4.08, "least_unscreened_plasma_energy_over_polarisations_eV": 3.94, "polarisation_of_plasmon_and_onset": "none, as they are those of the mean ε", "lowest_plasmon_eV": 13.88, "interband_onset_eV": null, "reflectance_percent": {"450 nm": 45, "550 nm": 43, "633 nm": 40, "650 nm": 40}, "permittivity_at_633_nm": {"ε1": 7.4, "ε2": 12}, "dip_in_reflectance": {"wavelength_nm": 690, "reflectance_percent": 39}, "interband_ε2": {"0.5 eV": 40, "0.75 eV": 21, "1 eV": 13, "1.25 eV": 14, "1.5 eV": 13, "2 eV": 13, "3 eV": 17, "5 eV": 8.5}, "colour_CIELAB": {"L*": 72, "a*": -2, "b*": -3, "C*": 3}, "sunlight_absorbed_by_an_opaque_piece_percent": 50, "daylight_through_a_10_nm_film_percent": 30, "width_of_hyperbolic_range_eV": 0.0, "absorption_of_a_small_sphere_in_water_um2_per_um3": {"400 to 700 nm": 12, "700 to 1350 nm": 9.0}, "mean_interband_ε2_from_800_to_2500_nm": 18}, "structure": {"cell": {"a": 4.521, "c": 6.507}, "sites": [["Sc", "4i", 0, 0.5, 0.2369], ["Co", "1a", 0, 0, 0], ["Co", "1b", 0, 0, 0.5], ["Co", "1c", 0.5, 0.5, 0], ["Ga", "1d", 0.5, 0.5, 0.5]], "relaxed_in": "r²SCAN", "starting_structure": "a calculated one from the Alexandria database"}, "ground_state": {"method": "r²SCAN", "program": "dft", "energy_above_hull_meV_per_atom": 20, "magnetic_order": "ferromagnetic"}, "notes_on_the_results": {"notes": ["The free electrons' plasma energy is 4.08 eV (4.1 across c and 3.9 along c). The mean ε₁ first rises through zero at 1.21 eV, but with an ε₂ of 15 that is too damped to count as a plasmon. The lowest zero that is sharp, or has little loss, is the plasmon at 13.88 eV.", "Up to 8 eV, the mean ε₂ of the transitions between bands has a local peak of 17 at 3.0 eV. It is already over 1 at 0.3 eV, the lowest energy that is looked at, so no onset is given. A clear window, in which it stays under 1 just above the plasmon, is looked for only where the plasmon lies under 5 eV.", "At 633 nm, depending on the polarisation, it reflects 39% across c and 43% along c, a contrast of 4 points.", "The absorption of a small sphere of it in water has no strong, clear peak between 0.5 and 5 eV, but rises to 64 μm² per μm³ by 5 eV. The sphere's plasmon needs ε₁ near −3.5 and a small ε₂.", "From 1.05 eV to 1.43 eV, ε₁ is negative for one polarisation and positive for another, and that is the widest of several such stretches. But to count as hyperbolic it has to be larger in size than ε₂ in both, and no such range is 0.05 eV wide. Within that stretch it comes nearest at 1.13 eV, where ε is −4.1 + 15i across c and 3.3 + 13i along c.", "The remaining notes are on the crystal's structure and ground state.", "Another structure of this formula, one built by analogy with a form of Sc₄Co₃Ru, in space group P4/mmm too but with its atoms arranged differently, lies 17 meV per atom below the crystal."]}, "run_times": {"this_property": ["r²SCAN single point with independent-particle optics (8 atoms, 640 k-points, 320-point k-mesh for the optics, 133 bands, k·p interpolation between the k-points, spin-polarised): 80 s on 4 vCPUs (AMD EPYC)."]}}